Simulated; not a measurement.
{"formula": "Mn6O5F7", "space_group": "P1", "property": "band gap", "method": {"name": "HSE06, without phonons or spin–orbit coupling", "program": "dft", "known_error": "In our tests on 44 magnetic insulators of 3d metals, HSE06 missed the measured gap, mostly an edge of absorption, by 0.7 eV on average, and was usually too wide."}, "notes": ["The least direct gap is taken within one spin.", "HSE06's band edges were sought on its k-mesh, at points where the ground state's bands lie at or near their edges, and where its own levels pointed to a narrower gap. So a place that symmetry doesn't fix is usually taken from those bands, and is only rough.", "HSE06 can hold up moments and open a false gap in a compound that is really a metal, as many with one d electron or a mixed valence are.", "Coordinates of k are in the reciprocal axes of the conventional cell.", "The remaining notes are on the crystal's structure and ground state.", "r²SCAN+U can choose the wrong magnetic order, or give one to a crystal that really has none."], "caution": "The crystal's structure or ground state is in some doubt; see the notes after the results.", "structure": {"cell": {"a": 5.52, "b": 5.646, "c": 7.182, "alpha": 74.25, "beta": 74.67, "gamma": 72.33}, "sites": [["Mn", "1a", 0, 0, 0], ["Mn", "1a", 0.0057, 0.0293, 0.4928], ["Mn", "1a", 0.3688, 0.2831, 0.138], ["Mn", "1a", 0.403, 0.3408, 0.6629], ["Mn", "1a", 0.694, 0.6602, 0.3197], ["Mn", "1a", 0.7032, 0.6735, 0.8237], ["O", "1a", 0.1031, 0.094, 0.2073], ["O", "1a", 0.4973, 0.4389, 0.8537], ["O", "1a", 0.6619, 0.9898, 0.1558], ["O", "1a", 0.7267, 0.3309, 0.4911], ["O", "1a", 0.9105, 0.9105, 0.7828], ["F", "1a", 0.0323, 0.3815, 0.8134], ["F", "1a", 0.0821, 0.6039, 0.1604], ["F", "1a", 0.2876, 0.235, 0.4692], ["F", "1a", 0.3025, 0.7225, 0.4897], ["F", "1a", 0.3745, 0.9637, 0.8463], ["F", "1a", 0.6109, 0.5338, 0.1267], ["F", "1a", 0.7624, 0.7821, 0.5248]], "relaxed_in": "r²SCAN+U (U = 1.7 eV on Mn)", "starting_structure": "a calculated one from the Materials Project"}, "values": {"band_gap_eV": 0.09, "gap_type": "indirect", "valence_top_at": "zone-boundary point k = (0.5, 0, 0.5)", "conduction_bottom_at": "near k = (0.51, 0.37, −0.01)", "least_direct_gap_eV": 0.29, "least_direct_gap_at": "near k = (0.52, 0.35, −0.08)", "sizes_of_the_largest_moments_within_atomic_spheres_μB": {"Mn": 3.78, "O": 0.11}}, "ground_state": {"method": "r²SCAN+U", "program": "dft", "energy_above_hull_meV_per_atom": 43, "band_gap_eV": 0.0, "magnetic_order": "ferromagnetic", "kind_of_order_is_decided_in_this_method": false}, "notes_on_the_results": {"notes": ["Both edges belong to the majority spin.", "The remaining notes are on the crystal's structure and ground state.", "Another structure of this formula, one from the Materials Project in space group C2, lies 6 meV per atom below the crystal.", "The crystal comes out as a metal with its U, which suits insulators: a U favours moments, and an order of charges or orbitals that would open a gap can be missed."]}, "run_times": {"this_property": ["HSE06 single point with band energies, 5 runs (18 atoms, 80 k-points, spin-polarised): from 2.7 min (bands at 9 k-points) to 5.7 min (bands at 15 k-points) on 16 vCPUs (Intel Xeon), summing to 21 min.", "PBEsol+U single point, 2 runs (18 atoms, 18 k-points, spin-polarised): 12 to 14 s each on 4 vCPUs (Intel Xeon).", "PBEsol+U search for the lowest filling of the orbitals (18 atoms, 18 k-points, spin-polarised, light settings): 28 s on 4 vCPUs (Intel Xeon).", "Together these used 5.5 vCPU-hours."]}}